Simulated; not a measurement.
{"formula": "Bi2Te2S", "space_group": "R-3m", "property": "electric field gradients and quadrupole couplings", "method": {"name": "r²SCAN+rVV10", "program": "dft", "known_error": "These runs use's own PAW data, which differ from the ground state's."}, "notes": ["Spin–orbit coupling is left out, which can move the gradients at and beside Bi and Te. In our tests it moved some heavy elements' by next to nothing, and Bi's in Bi₂Se₃ by over half.", "The remaining notes are on the crystal's structure and ground state.", "The ground state's two gaps alone don't show whether spin–orbit coupling has inverted the bands.", "Without spin–orbit coupling, the gap in r²SCAN+rVV10 of a compound of Pb, Bi or Po can be far wider than the real one, as it is in PbTe and Bi₂Te₃.", "With spin–orbit coupling a gap in r²SCAN+rVV10 is usually too narrow, unless the bands are inverted, so it needn't be nearer the real one than the gap without."], "caution": "The crystal's structure or ground state is in some doubt; see the notes after the results.", "values": {"sites": {"Bi": {"Vzz_1e21_V_per_m2": -0.81, "asymmetry": 0.0, "Vzz_axis": "along c", "isotope": "209Bi", "quadrupole_coupling_size_MHz": 8.22, "highest_NQR_line_MHz": 1.37}, "Te": {"Vzz_1e21_V_per_m2": -1.1, "asymmetry": 0.0}, "S": {"Vzz_1e21_V_per_m2": 0.25, "asymmetry": 0.0, "isotope": "33S", "quadrupole_coupling_size_MHz": 0.414, "highest_NQR_line_MHz": 0.207}}}, "structure": {"cell": {"a": 4.256, "c": 30.54}, "sites": [["Bi", "6c", 0, 0, 0.3901], ["Te", "6c", 0, 0, 0.2185], ["S", "3a", 0, 0, 0]], "relaxed_in": "r²SCAN+rVV10", "starting_structure": "a measured one from the Crystallography Open Database"}, "ground_state": {"method": "r²SCAN+rVV10", "program": "dft", "energy_above_hull_meV_per_atom": 0, "magnetic_order": "none"}, "notes_on_the_results": {"notes": ["The gradients are for atoms at rest. Vzz is the tensor's principal value of largest size. A coupling is the size of eQVzz/h, for the isotope's tabulated quadrupole moment Q (Stone, IAEA, INDC(NDS)-0833, 2021, and for Bi arXiv:2503.19488).", "By Löwdin's projections in the DFT code, Bi's p orbital along the axis of Vzz holds 0.83 electrons, and the two across it 0.83 each on average. These counts move charge from anions to cations, so they compare only between sites with like neighbours, and to about 0.03 electron. In our tests an imbalance of under 0.2 electron followed the gradient poorly.", "The remaining notes are on the crystal's structure and ground state.", "Learned potentials relaxed some other structures of this formula and put them higher, and DFT didn't calculate them, so one may still be lower."]}, "run_times": {"this_property": ["r²SCAN+rVV10 single point with electric field gradients (5 atoms, 3,267 k-points): 35 s on 4 vCPUs (Intel Xeon).", "r²SCAN+rVV10 single point with electric field gradients on a coarser k-mesh as a check (5 atoms, 1,350 k-points): 19 s on 4 vCPUs (Intel Xeon).", "r²SCAN+rVV10 single point (5 atoms, 338 k-points): 24 s on 4 vCPUs (Intel Xeon).", "Together these used 5.2 vCPU-minutes."]}}